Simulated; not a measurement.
{"material": "amorphous SiO₂/largely crystalline HfO₂ with an oxide layer of 75% Ba and 25% Ta", "family": "dipole layers between amorphous silica and largely crystalline hafnia", "design": {"dopant": "Ta", "codopant": "Ba", "share": 75}, "added_cations_1e14_per_cm2": {"Ba": 5.44, "Ta": 1.81}, "method": "Learned potentials made this structure. NEP89 quenched the two films, and PET-MAD relaxed them, and then, with every mass set to 25 u, melted the middle of the stack at 5000 K, held it at 3200 K for 4.5 ps, cooled it to 1400 K in 9 ps and then to 100 K, and relaxed it. r²SCAN at 500 eV (PAW, Γ point, dipole correction) then relaxed it for up to 12 steps, towards 0.12 eV/Å. Atoms tagged 0 stayed where the potentials put them, and those tagged 2 moved as one body. The undoped stacks' and crystalline oxides' values were calculated beforehand in the DFT code, with the same PAW files. A threshold shift is the vacuum step of a blank, which is the same stack with a layer of HfO₂, less this stack's.", "check_against_measurements": "This method missed its check: for six elements, differences between mean shifts were 0.32 V off, where 0.25 was allowed and predicting no change gives 0.44. That supports a large change's direction, and not its size. The other quantities are unchecked. No measured shift was compared for Ba.", "limits": "There is no silicon channel, gate metal or fixed charge, and the layer was put at the interface by hand. The potentials have no explicit long-range electrostatics. PET-MAD's energies favour large dipoles more than r²SCAN's do, so it probably exaggerates differences between layers. The slab's free faces can set its gap. The melt's height is fixed by an assumed volume for each oxide, which the added thickness mostly repeats.", "note": "This is one small glass. Its step scatters from glass to glass by 0.6 to 1.2 V, depending on the layer, so only the mean of many is a prediction. A state's shares are as the DFT code divides it among the atoms, and another division would give other shares.", "zero_of_the_shifts": "The blank only adds HfO₂ to HfO₂, which should shift nothing, yet its vacuum step lies 0.26 ± 0.05 V from that of the stack with no layer, for an unknown cause. So the zero of these shifts is unsure by about that much, and those from the blank were mostly more negative than the measured ones.", "threshold_shift_of_all_cells_V": {"mean": -1.09, "standard_error": 0.079, "cells": 127, "mean_from_the_stack_with_no_layer": -0.825}, "r2SCAN": {"vacuum_step_hafnia_less_silica_eV": -0.064, "slab_gap_eV": 3.828, "highest_filled_state_shares": {"O": 0.95, "Si": 0.0, "Hf": 0.04, "Ba": 0.01, "Ta": 0.0}, "lowest_empty_state_shares": {"O": 0.7, "Si": 0.17, "Hf": 0.0, "Ba": 0.12, "Ta": 0.01}, "threshold_shift_V": -1.581, "largest_force_left_eV_per_angstrom": 2.265, "dopants": {"Ba": {"effective_coordination_number": 4.84, "oxygen_bond_angstrom": 2.65, "share_of_its_oxygens_on_Si": 0.54, "share_of_its_oxygens_on_Hf": 0.54}, "Ta": {"effective_coordination_number": 5.43, "oxygen_bond_angstrom": 1.966, "share_of_its_oxygens_on_Si": 0.17, "share_of_its_oxygens_on_Hf": 0.92}}, "Si_O_Si_bridges": 43, "oxygens_on_one_Si": 10, "O_O_bonds": 0}, "structure_from_the_learned_potentials": {"cell_angstrom": [10.5, 10.5, 30.0], "elements": "O Si Si O O Si Si O O Si O O Si O O O O O Si O O O O O O O O O Si O O Si O O O Si Si O O O Si O O O Si O O Si O O Si Si Si O Si O O O O Si O O Si Si Si O Si Si O O O O O O Hf O Hf Hf O O O O Hf Hf O Hf O O O O O O Hf Hf O O Hf Hf O O Hf O O Hf Hf O O O O Hf Hf O O Hf O O Hf O O O O O Hf O O Hf O Hf O Hf O O O O Hf O O O Hf O O O O Hf Ba Ba O Ba O O O Ba O Ba O Ta O Ba O Ta O O O", "tags": "0111010000010110100011110101010100000000111101111010001110010101110110011122112221212211122212112211221222211112112111221212121112222212112211211111111111111111111", "positions_angstrom": [[0.079, 10.281, 7.85], [6.87, 2.916, 14.201], [5.137, 5.239, 10.791], [0.91, 3.444, 9.979], [1.404, 2.57, 7.646], [6.71, 3.158, 9.32], [5.028, 10.358, 7.214], [2.867, 2.865, 5.536], [10.083, 4.404, 7.87], [9.795, 4.608, 6.258], [2.537, 8.238, 8.619], [6.196, 4.691, 9.637], [1.362, 2.436, 6.025], [9.171, 5.084, 11.205], [9.918, 2.717, 12.013], [9.0, 10.304, 5.691], [7.589, 3.672, 12.878], [5.268, 10.115, 8.794], [1.043, 3.939, 8.446], [8.203, 4.44, 5.907], [8.032, 3.044, 10.238], [5.563, 6.636, 11.404], [2.952, 2.612, 12.769], [0.784, 8.942, 10.382], [4.459, 1.349, 6.911], [9.602, 10.062, 12.353], [0.972, 0.906, 5.634], [1.137, 6.278, 15.486], [0.024, 10.211, 6.213], [1.459, 1.17, 11.356], [4.045, 9.175, 6.682], [5.345, 0.436, 10.296], [6.815, 3.069, 7.69], [0.403, 8.743, 5.692], [2.076, 5.134, 8.051], [9.358, 0.05, 8.903], [3.682, 5.298, 8.273], [0.218, 3.483, 5.498], [10.279, 6.094, 5.809], [7.656, 1.917, 5.572], [10.452, 6.38, 14.34], [0.543, 6.05, 12.838], [5.287, 2.663, 13.864], [3.899, 0.654, 10.995], [0.621, 7.326, 6.432], [4.873, 4.012, 11.75], [5.799, 1.926, 9.812], [9.827, 9.089, 11.17], [9.321, 7.552, 11.428], [2.228, 7.192, 6.221], [10.271, 6.219, 11.439], [4.264, 2.882, 6.382], [7.805, 0.562, 6.436], [8.265, 0.832, 7.981], [0.338, 2.124, 10.794], [6.204, 9.91, 11.159], [3.813, 5.506, 9.852], [6.435, 10.212, 6.432], [4.238, 3.925, 7.64], [4.162, 3.605, 13.156], [4.31, 6.599, 7.52], [0.925, 6.434, 10.277], [3.308, 7.849, 7.23], [2.838, 1.089, 12.207], [1.123, 7.752, 9.31], [9.926, 1.184, 9.868], [7.058, 3.302, 6.12], [8.607, 3.622, 11.643], [9.77, 7.814, 14.407], [5.545, 3.432, 5.503], [0.199, 7.421, 8.016], [7.672, 1.553, 14.449], [10.214, 7.27, 20.794], [2.509, 8.883, 19.084], [4.498, 3.705, 22.976], [0.616, 3.708, 24.451], [6.105, 8.793, 20.337], [2.922, 3.295, 17.992], [5.913, 5.46, 22.493], [3.383, 5.455, 22.688], [3.058, 0.204, 24.499], [9.284, 0.101, 16.682], [7.161, 1.954, 24.077], [1.056, 9.243, 20.409], [8.635, 5.456, 22.689], [7.162, 8.954, 24.077], [1.91, 3.577, 19.884], [7.114, 4.852, 18.485], [5.096, 8.541, 18.646], [8.307, 7.204, 24.5], [5.866, 3.708, 24.448], [5.91, 1.958, 22.491], [0.805, 5.266, 20.41], [1.912, 8.953, 24.078], [4.698, 5.602, 18.74], [3.975, 4.211, 16.547], [1.912, 5.454, 24.079], [4.499, 7.206, 22.978], [7.763, 9.227, 19.218], [10.309, 9.082, 18.818], [1.912, 1.954, 24.077], [0.616, 0.208, 24.45], [3.156, 7.892, 14.568], [9.749, 3.705, 22.977], [9.748, 7.207, 22.977], [0.616, 7.21, 24.453], [0.661, 1.959, 22.493], [7.325, 6.977, 20.288], [9.977, 0.209, 20.815], [5.824, 4.886, 16.867], [8.607, 3.506, 19.16], [3.384, 8.954, 22.689], [2.276, 6.468, 20.076], [3.382, 6.21, 15.424], [8.308, 0.204, 24.499], [4.719, 3.757, 20.908], [9.004, 0.264, 18.582], [2.908, 7.052, 17.259], [3.057, 7.202, 24.501], [3.384, 1.957, 22.687], [7.224, 3.666, 20.654], [8.634, 8.956, 22.688], [0.814, 1.923, 20.431], [3.058, 3.704, 24.502], [9.156, 3.753, 17.132], [9.748, 0.206, 22.975], [5.296, 0.17, 20.694], [6.008, 5.334, 20.297], [2.068, 0.445, 20.53], [4.497, 0.206, 22.976], [5.866, 0.21, 24.449], [0.663, 5.46, 22.494], [8.634, 1.956, 22.687], [5.865, 7.208, 24.452], [8.979, 7.465, 19.183], [0.662, 8.958, 22.492], [10.11, 1.974, 18.825], [9.801, 5.386, 19.044], [7.163, 5.454, 24.078], [5.913, 8.958, 22.494], [9.957, 3.621, 20.884], [9.472, 7.033, 17.249], [8.308, 3.704, 24.501], [5.821, 2.12, 20.276], [10.06, 2.138, 15.243], [7.838, 9.521, 14.018], [4.771, 7.22, 20.845], [0.925, 8.827, 16.29], [2.832, 10.492, 13.331], [9.63, 5.09, 14.965], [8.85, 9.336, 9.789], [6.785, 7.825, 9.665], [2.291, 1.677, 17.212], [4.248, 0.143, 17.354], [6.846, 3.893, 15.485], [10.212, 5.277, 16.884], [4.647, 2.314, 18.653], [3.502, 8.331, 12.277], [3.63, 4.927, 13.865], [3.607, 7.284, 18.945], [1.323, 4.54, 17.424], [7.491, 1.674, 19.024], [5.354, 6.481, 15.923]]}, "structure_after_r2SCAN": {"cell_angstrom": [10.5, 10.5, 30.0], "elements": "O Si Si O O Si Si O O Si O O Si O O O O O Si O O O O O O O O O Si O O Si O O O Si Si O O O Si O O O Si O O Si O O Si Si Si O Si O O O O Si O O Si Si Si O Si Si O O O O O O Hf O Hf Hf O O O O Hf Hf O Hf O O O O O O Hf Hf O O Hf Hf O O Hf O O Hf Hf O O O O Hf Hf O O Hf O O Hf O O O O O Hf O O Hf O Hf O Hf O O O O Hf O O O Hf O O O O Hf Ba Ba O Ba O O O Ba O Ba O Ta O Ba O Ta O O O", "tags": "0111010000010110100011110101010100000000111101111010001110010101110110011122112221212211122212112211221222211112112111221212121112222212112211211111111111111111111", "positions_angstrom": [[0.079, 10.281, 7.85], [7.195, 2.656, 14.078], [5.11, 5.029, 10.826], [0.968, 3.463, 9.974], [1.404, 2.57, 7.646], [6.848, 3.08, 9.329], [5.028, 10.358, 7.214], [2.867, 2.865, 5.536], [10.083, 4.404, 7.87], [9.795, 4.608, 6.258], [2.537, 8.238, 8.619], [6.199, 4.538, 9.683], [1.362, 2.436, 6.025], [9.344, 5.136, 11.36], [10.071, 2.697, 11.97], [9.0, 10.304, 5.691], [7.712, 3.495, 12.718], [5.268, 10.115, 8.794], [1.043, 3.939, 8.446], [8.203, 4.44, 5.907], [8.293, 3.18, 10.064], [5.595, 6.35, 11.533], [3.147, 2.422, 13.095], [0.879, 8.966, 10.384], [4.459, 1.349, 6.911], [9.79, 10.112, 12.423], [0.972, 0.906, 5.634], [2.151, 6.274, 15.37], [0.024, 10.211, 6.213], [1.708, 1.281, 11.298], [4.045, 9.175, 6.682], [5.491, 0.304, 10.318], [6.815, 3.069, 7.69], [0.403, 8.743, 5.692], [2.076, 5.134, 8.051], [9.358, 0.05, 8.903], [3.682, 5.298, 8.273], [0.218, 3.483, 5.498], [10.279, 6.094, 5.809], [7.656, 1.917, 5.572], [11.397, 6.495, 14.267], [1.075, 5.956, 12.711], [5.587, 2.595, 13.926], [4.134, 0.653, 11.156], [0.621, 7.326, 6.432], [4.802, 3.712, 11.666], [6.143, 1.756, 9.914], [9.967, 9.128, 11.255], [9.564, 7.563, 11.604], [2.228, 7.192, 6.221], [10.516, 6.224, 11.519], [4.264, 2.882, 6.382], [7.805, 0.562, 6.436], [8.265, 0.832, 7.981], [0.479, 2.091, 10.757], [6.222, 9.608, 11.062], [3.846, 5.447, 9.858], [6.435, 10.212, 6.432], [4.238, 3.925, 7.64], [4.392, 3.45, 13.223], [4.31, 6.599, 7.52], [0.971, 6.429, 10.198], [3.308, 7.849, 7.23], [2.966, 1.017, 12.284], [1.132, 7.774, 9.3], [10.043, 1.159, 9.849], [7.058, 3.302, 6.12], [8.791, 3.613, 11.55], [11.054, 8.049, 14.185], [5.545, 3.432, 5.503], [0.199, 7.421, 8.016], [7.931, 1.26, 14.26], [11.32, 7.678, 20.517], [3.732, 9.43, 18.53], [5.738, 4.08, 22.645], [1.856, 4.083, 24.119], [7.314, 9.167, 20.027], [4.446, 4.119, 18.562], [7.154, 5.835, 22.162], [4.624, 5.83, 22.357], [4.298, 0.579, 24.168], [10.323, 0.454, 16.419], [8.402, 2.329, 23.745], [2.314, 9.49, 20.092], [9.875, 5.831, 22.357], [8.403, 9.329, 23.745], [3.231, 4.213, 20.243], [8.218, 5.134, 18.218], [6.315, 8.918, 18.296], [9.547, 7.579, 24.169], [7.107, 4.083, 24.117], [7.151, 2.333, 22.16], [1.956, 5.77, 20.058], [3.153, 9.328, 23.747], [5.73, 5.917, 18.558], [4.87, 4.495, 16.551], [3.152, 5.829, 23.748], [5.739, 7.581, 22.646], [8.946, 9.649, 18.943], [11.538, 9.409, 18.467], [3.152, 2.33, 23.745], [1.857, 0.583, 24.118], [4.179, 7.919, 14.31], [10.99, 4.08, 22.645], [10.989, 7.582, 22.645], [1.856, 7.585, 24.121], [1.902, 2.334, 22.162], [8.475, 7.38, 19.976], [11.287, 0.525, 20.456], [6.89, 4.823, 16.717], [9.877, 3.819, 19.023], [4.625, 9.329, 22.357], [3.295, 7.339, 19.885], [4.507, 6.258, 15.254], [9.548, 0.579, 24.168], [5.896, 4.1, 20.496], [10.306, 0.62, 18.385], [4.108, 7.324, 16.987], [4.297, 7.577, 24.17], [4.624, 2.332, 22.356], [8.477, 4.094, 20.476], [9.874, 9.331, 22.357], [2.315, 2.262, 20.063], [4.298, 4.079, 24.171], [10.452, 4.044, 17.021], [10.988, 0.581, 22.644], [6.542, 0.582, 20.248], [7.228, 5.741, 19.988], [3.361, 0.613, 20.498], [5.738, 0.581, 22.644], [7.106, 0.584, 24.118], [1.904, 5.835, 22.163], [9.875, 2.331, 22.355], [7.106, 7.584, 24.121], [10.131, 7.904, 18.912], [1.903, 9.334, 22.161], [11.346, 2.313, 18.62], [10.742, 5.834, 18.857], [8.403, 5.829, 23.747], [7.153, 9.333, 22.162], [11.244, 4.018, 20.543], [10.55, 7.395, 16.973], [9.548, 4.079, 24.17], [7.192, 2.523, 20.033], [10.263, 2.579, 14.929], [8.861, 9.363, 14.681], [5.95, 7.623, 20.49], [2.256, 9.143, 15.799], [2.79, 10.35, 13.306], [10.412, 5.458, 15.03], [8.946, 9.346, 9.878], [7.13, 7.498, 10.022], [3.505, 2.368, 18.514], [5.264, 0.74, 17.536], [7.631, 3.56, 15.349], [11.389, 5.659, 16.906], [6.242, 3.017, 18.272], [3.778, 8.295, 12.071], [4.066, 4.862, 13.868], [4.744, 7.801, 18.652], [2.486, 5.215, 17.935], [8.784, 2.02, 18.865], [6.503, 6.34, 15.552]]}, "run_times": ["melt and quench of 2 cells with the learned potential PET-MAD, 64 runs (163 atoms): 2,052 to 5,131 s each on 4 vCPUs (AMD EPYC, Intel Xeon).", "r²SCAN relaxation, 128 runs (163 atoms): 124 to 1,197 s each on 16 vCPUs (AMD EPYC, Intel Xeon).", "HSE06 single point, 4 runs (163 atoms): 412 to 1,347 s each on 16 vCPUs (AMD EPYC, Intel Xeon)."]}